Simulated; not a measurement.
{"formula": "Zr2Ga", "space_group": "P6_3/mmc", "property": "Bader charges", "method": {"name": "r²SCAN, with Bader's analysis of the density", "program": "our DFT code", "known_error": "In our tests on over 100 crystals, our DFT code's and VASP's mean charges of an element differed by 0.01 e in the median, and by about 0.3 e at most, in perchlorates, where our DFT code's match a calculation with all the electrons."}, "notes": ["Sites are numbered by element in the order of the structure's list, and are given only where an element's atoms differ by 0.05 e or more.", "A Bader charge is not an oxidation state: in a salt it's usually smaller, and in an alloy it also counts how the atoms share the space.", "Our own script averages the atoms' charges, and gives any maximum of the density on a bond between two like atoms of a non-metal or metalloid to those atoms.", "Electrons between the atoms, as in an electride, count as an atom's unless the density has a maximum there."], "values": {"mean_charges_e": {"Zr": 0.79, "Ga": -1.58}, "charges_of_unlike_sites_e": {"Zr1": 0.63, "Zr2": 0.95}, "mean_basin_volumes_Å3": {"Zr": 18.0, "Ga": 23.9}}, "structure": {"cell": {"a": 4.861, "c": 5.853}, "sites": [["Zr", "2a", 0, 0, 0], ["Zr", "2c", "1/3", "2/3", 0.25], ["Ga", "2d", "1/3", "2/3", 0.75]], "relaxed_in": "r²SCAN", "starting_structure": "a calculated one from the Alexandria database"}, "ground_state": {"method": "r²SCAN", "program": "our DFT code", "energy_above_hull_meV_per_atom": 40, "magnetic_order": "none"}, "notes_on_the_results": {"notes": ["The remaining notes are on the crystal's structure and ground state.", "The crystal lies 40 meV per atom above another structure of this formula, a measured one (COD 1524521) in space group I4/mcm."]}, "run_times": {"this_property": ["Our DFT code, r²SCAN single point with Bader charges (6 atoms, 900 k-points): 25 s on 4 vCPUs (Intel Xeon)."]}}